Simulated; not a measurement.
{"formula": "NbTe3", "space_group": "Cmcm", "property": "one free layer's structure and bands, and the energy to peel it off the crystal", "method": {"name": "r²SCAN+rVV10", "program": "dft", "known_error": "In our tests its exfoliation energies lay within the wide scatter of measurements for three crystals and 35% under the one measurement for a fourth, and of gapless layers only graphene has been compared, whose work function it put 0.3 eV too low."}, "notes": ["The layer's values leave out spin–orbit coupling.", "The shortest contact between the crystal's layers is Te–Te.", "The layer was relaxed with about 14 Å of vacuum between its images, keeping its symmetry, and wasn't tested for distortions or unstable vibrations. Its cell is converged to about 0.3% by its stress, with any steps made between relaxations in fixed cells.", "The space group and the ground state are the bulk crystal's, as are the sizes of the errors in the later notes, though their warnings about the method hold for the layer too."], "caution": "Some of these results are doubtful; see the notes after them.", "values": {"exfoliation_energy_meV_per_Å2": 24.5, "exfoliation_energy_meV_per_atom": 67, "exfoliation_energy_from_a_better_stacking_meV_per_Å2": 27.2, "layer_band_gap_eV": 0.0, "layer_states_at_fermi_level_per_eV_per_atom": 0.37, "layer_work_function_eV": 4.42, "layer_magnetic_order": "none", "layer_thickness_between_outermost_nuclei_Å": 6.67, "layer_strain_when_freed_percent": {"least": -0.4, "greatest": -0.3}, "layer_spacing_in_the_crystal_Å": 10.05, "shortest_contact_between_layers_Å": 3.9}, "structure": {"free_layer": {"layer_group_in_its_standard_setting": "pmmn", "cell": {"a": 3.694, "b": 5.917, "gamma": 90.0}, "columns": ["element", "x", "y", "height_Å"], "atoms": [["Nb", 0.25, 0.75, -1.685], ["Nb", 0.75, 0.25, 1.685], ["Te", 0.75, 0.5088, -3.335], ["Te", 0.75, 0.9912, -3.335], ["Te", 0.25, 0.25, -0.486], ["Te", 0.75, 0.75, 0.486], ["Te", 0.25, 0.0088, 3.335], ["Te", 0.25, 0.4912, 3.335]], "relaxed_in": "r²SCAN+rVV10"}, "bulk_crystal": {"cell": {"a": 5.934, "b": 20.105, "c": 3.71}, "sites": [["Nb", "4c", 0, 0.1666, 0.25], ["Te", "4c", 0, 0.7258, 0.25], ["Te", "8g", 0.2411, 0.9147, 0.25]], "relaxed_in": "r²SCAN+rVV10", "starting_structure": "a calculated one from the Alexandria database"}}, "ground_state": {"method": "r²SCAN+rVV10", "program": "dft", "energy_above_hull_meV_per_atom": 65, "magnetic_order": "none"}, "notes_on_the_results": {"notes": ["By an estimate from runs of rigid layers, the crystal would gain 2.7 meV/Å² by sliding its layers to another stacking.", "The remaining notes are on the crystal's structure and ground state.", "Another structure of this formula, one built by analogy with a form of NbSe₃, in space group P2_1/m, lies 50 meV per atom below the crystal."]}, "run_times": {"this_property": ["r²SCAN+rVV10 single point, 24 runs (8 atoms): from 17 s to 46 s (both of those: 1,050 k-points) on 16 vCPUs, summing to 12 min.", "r²SCAN+rVV10 single point, 2 runs (8 atoms, 150 k-points, cell with vacuum): 27 s each on 4 vCPUs (AMD EPYC).", "r²SCAN+rVV10 relaxation in a fixed cell, 4 runs (8 atoms, 150 k-points, cell with vacuum, 4 steps): 13 to 16 s each on 16 vCPUs (AMD EPYC), summing to 57 s.", "r²SCAN+rVV10 single point with band energies (8 atoms, 150 k-points, bands at 140 k-points, cell with vacuum): 14 s on 16 vCPUs (AMD EPYC).", "Together these used 3.6 vCPU-hours."]}}